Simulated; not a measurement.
{"formula": "CsCu3S2", "space_group": "P-3m1", "property": "lattice thermal conductivity", "of": {"temperature_K": 600}, "method": {"name": "the phonons' Boltzmann equation with three-phonon, four-phonon and isotope scattering, and wave-like tunnelling between branches, on forces from r²SCAN+rVV10", "program": "The DFT code, phono3py 4.13 and FourPhonon 1.3, with our own scripts for the force constants", "known_error": "In our tests near 300 K, some in PBEsol, crystals that were too anharmonic for this method or had imaginary modes came out at 0.3 to 4 times the measured value."}, "notes": ["The crystal is taken as perfectly ordered, and any mixing of its elements on one kind of site, as in a solid solution, would usually lower the conductivity, and greatly if their masses differ widely.", "Wavevectors q are in the reciprocal axes of the conventional cell.", "The remaining notes are on the crystal's structure and ground state.", "r²SCAN+rVV10 puts Cu's and Ag's filled d levels too high, so such a compound's gap is typically 0.6 to 1.1 eV too narrow, and can close."], "caution": "Some of these results are doubtful; see the notes after them.", "structure": {"cell": {"a": 5.278, "c": 6.517}, "sites": [["Cs", "1a", 0, 0, 0], ["Cu", "3f", 0.5, 0, 0.5], ["S", "2d", "1/3", "2/3", 0.2657]], "relaxed_in": "r²SCAN+rVV10", "starting_structure": "a calculated one from the Materials Project"}, "values": {"conductivity_W_per_m_K": null}, "ground_state": {"method": "r²SCAN+rVV10", "program": "dft", "energy_above_hull_meV_per_atom": 15, "magnetic_order": "none"}, "notes_on_the_results": {"notes": ["The conductivity isn't settled, since in displacements as large as thermal motion's at 600 K the cubic forces are 34.6% of the harmonic ones, and we trust force constants of the lattice at rest only up to 30%. The fitted force constants give no imaginary phonon.", "Its phonons' widths are on average 10.0% of their frequencies, where we trust this perturbation theory only up to 8%. Without four-phonon scattering, whose calculated rates are unsure once they are so high, the mean width would be 6.1%. The solution itself came to 0.97 W/(m K), as a mean over directions. That and the figures below may be far off, and count as no values. In our tests, crystals that were too anharmonic mostly came out at 0.4 to 0.9 times their measured conductivities, but CuI at 4 times. The force constants were fitted to the forces in 124 randomly displaced supercells, with Born charges found by perturbation theory with r²SCAN.", "By direction, the solution came to 1.07 W/(m K) in the plane of a and b, and 0.76 along c.", "The heat capacity is 1.55 MJ/(m³ K). In displacements as large as classical thermal motion's, the cubic forces are 35% of the harmonic ones. The strongest bonds set that figure, which says little of a loosely held atom. Over all the modes, most of which carry little heat, the phonons' widths are on average 10.0% of their frequencies, and would be 6.1% without four-phonon scattering. Four-phonon collisions make 25% of the scattering of those that carry the heat.", "Half of the heat is carried by phonons below 38 cm⁻¹, and nine tenths below 77, in a spectrum that reaches 441 and whose widest gap runs from 157 to 257. Half is carried by free paths of over 4.1 nm, in modes that hold 3.9% of the heat capacity. Half is carried by phonons that are faster than 2.0 km/s, and half by those that live longer than 2.0 ps. These medians follow whichever modes still carry the heat, so more scattering can raise them.", "By frequency, in steps of 20 cm⁻¹ from zero, the shares of the heat are 19, 36, 26, 10, 2, 1, 1 and 0%, with 5% above 160. By branch, counted from the lowest at each wavevector, the first 6 carry 32, 27, 22, 6, 3 and 2%, and the other 12 together 9%.", "These are the 8 modes with the largest shares of the heat on this mesh of 1,859 wavevectors, each with its number of equivalent wavevectors, its frequency, speed and lifetime, and their joint share: branch 1 at q = (1/13, 0, 0), ×6, 10 cm⁻¹, 2.4 km/s, 16 ps, 2.0%; branch 1 at q = (1/13, 0, 1/11), ×6, 11 cm⁻¹, 2.9 km/s, 12 ps, 1.9%; branch 3 at q = (0, 0, 1/11), ×2, 11 cm⁻¹, 2.2 km/s, 48 ps, 1.6%; branch 1 at q = (1/13, 1/13, 1/11), ×12, 14 cm⁻¹, 2.6 km/s, 7.8 ps, 1.5%; branch 2 at q = (1/13, 0, 0), ×6, 11 cm⁻¹, 2.5 km/s, 11 ps, 1.5%; branch 3 at q = (1/13, 0, 0), ×6, 19 cm⁻¹, 3.7 km/s, 4.8 ps, 1.5%; branch 2 at q = (1/13, 1/13, 1/11), ×12, 21 cm⁻¹, 3.3 km/s, 3.0 ps, 0.9%; branch 1 at q = (1/13, 1/13, 2/11), ×12, 16 cm⁻¹, 2.1 km/s, 7.4 ps, 0.9%. The modes nearest Γ also stand for the longer waves that the mesh misses, so their shares, and those of the lowest frequencies, depend on the mesh. The four-phonon rates are sampled at random, so the lifetime and share of a mode that is scattered mostly that way can be far off.", "It would be 28% higher without four-phonon scattering, the same with one isotope of each element, and 1% higher by relaxation times. Tunnelling between modes gives 24% of it, or 0.23 W/(m K), which is left out of the shares of the heat above. Our own correction for the longest sound waves, which phono3py's mesh samples poorly, gives 4% of the conductivity. In grains of 100 nm, whose walls scatter every phonon, it is 0.91 W/(m K), or 94% as much. That includes 0.23 W/(m K) of tunnelling, which was calculated again with the walls' scattering added to the modes' widths. Of the heat in those grains, tunnelling aside, half is carried below 39 cm⁻¹ and nine tenths below 80, and the lowest three branches carry 79%. With tunnelling, the conductivity within such a grain is 1.02 W/(m K) along a, 1.02 along b and 0.69 along c. Tunnelling isn't calculated again for the mean values without four-phonon scattering and with one isotope of each element, but is held at 0.23 W/(m K).", "By the fitted force constants, the lowest optical mode at Γ is 66 cm⁻¹, moving the atoms mostly perpendicular to c, with 58% of its kinetic energy on Cs and 41% on Cu; and the lowest mode of the waves that double the cell, at L, is 27 cm⁻¹, moving the atoms mostly perpendicular to c, with 43% of its kinetic energy on Cs, 39% on Cu and 18% on S. Under 40 cm⁻¹ the fit can be off by tens of cm⁻¹, and can hide a weak instability. A mode can be low because its atoms are heavy, so these shares needn't show which atom is held most loosely.", "At 600 K its phonons are strongly damped. Heat then also shifts their frequencies, which is left out, and can change the value by a third or more.", "A separate calculation of its harmonic spectrum, by frozen waves, found no imaginary mode at its own wavevectors."]}, "run_times": {"this_property": ["Drawing of randomly displaced supercells: 1 s on 4 vCPUs (Intel Xeon).", "r²SCAN+rVV10 single point, 56 runs: from 7 s (18 atoms, 2×2×2 k-mesh) to 57 s (18 atoms, 12 k-points) on 4 vCPUs, summing to 15 min.", "r²SCAN+rVV10 single point, 72 runs: from 5 s (30 atoms, 2×2×2 k-mesh) to 20 s (30 atoms, 12 k-points) on 16 vCPUs, summing to 11 min.", "r²SCAN DFPT permittivity and Born charges with their ground state (6 atoms, 100 k-points, further k-points of its own for the field's response): 31 s on 4 vCPUs (AMD EPYC 9R45).", "phono3py and FourPhonon, phonon Boltzmann transport with three-phonon scattering and randomly sampled four-phonon processes, after a fit of force constants to given forces (6 atoms, 1,859 three-phonon q-points): 5.4 min on 16 vCPUs (AMD EPYC).", "Together these used 5.3 vCPU-hours."]}}